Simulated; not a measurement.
{"fragment": "SiCl4", "formula": "SiCl4", "covered_by": "N(CH3)2*, 5 in the cell, or 3.7 a nm²", "face": "Mo₃Si(110)", "about": "Part of a network of reactions for the thermal atomic layer deposition of Mo3Si on itself. The slab was cut from the crystal at rev-vdW-DF2's lattice (a = 4.891 Å), and is 6.7 Å thick, with its lowest 44% of atoms held and Si outermost. In rev-vdW-DF2 it had the lowest surface energy of 15 endings of 5 low-index faces that aren't polar, each in its smallest cell, at chemical potentials midway between those of the film's equilibria with its two neighbouring solids. In rev-vdW-DF2's tests of this slab with Cl, CO and an adatom, a finer k-mesh than the energies' moved an energy of adsorption by up to 0.008 eV (0.5%), a wider cell (where the site was the same) by 0.005 eV (0.3%), and more held layers by 0.05 eV (3.1%), where the percentages are of those energies' mean size.", "method": "Plane-wave PAW DFT in our DFT code. rev-vdW-DF2 made the structures and vibrations, from starts that learned potentials proposed, and r²SCAN+rVV10, optB88-vdW and RPBE are single points on those structures. optB88-vdW is close kin to rev-vdW-DF2, so their agreement shows little. RPBE has no dispersion, so it binds large fragments too weakly, to the slab and to each other. A star marks what is adsorbed. Energies are electronic, with no zero-point energy unless they say so. PET-MAD ran with D3 dispersion. The slab is Mo48Si24, with its lowest 32 atoms held, in a cell of 1.35 nm² by 30 Å, with a dipole correction. Its k-mesh is 2×2 shifted for structures and 3×3 shifted for energies, which are extrapolated from a Gaussian smearing of 0.2 eV. Each energy had a search for lower electronic states. rev-vdW-DF2's also tested for a magnet, and the other methods have spin only where it found one. In a bond or a structure the slab's atoms are marked (s) and the layer's (l), and z is from the slab's highest atom under the layer alone. Atoms count as bonded within 1.22 times the sum of their covalent radii plus 0.1 Å, and hollows of different stacking aren't told apart. Wavenumbers are with the slab held still, so by the reduced mass the stretch of a bond to one of its atoms is too low, by up to about half where that atom is much the lighter. The layer is held still too, so the stretch of a heavy atom's bond to one of its light atoms can be several times too low. The layer's copies are spectators, and whatever the equation names is added to them. Every structure has that same count, which stay whole on the slab but are arranged anew, and its energy is taken against the layer alone, as its own search arranged it, which needn't be the lowest way. What is added can squeeze the spectators into the rest of a small cell, which can cost more than on a wide face at this coverage. Only a metal atom that is added, bare or in a complex, may bond to spectators, and not if one of its ligands is their like. Any other bond to one counts as another species, and so as another step. Whether such a layer would form, or last at a process's temperature, isn't tested here.", "the_layer_alone_in_rev-vdW-DF2": {"copies_by_their_bonds": {"N to 1 Mo and 1 Si": 3, "N to 1 Si": 2}}, "known_errors": ["Against 9 binding energies of H, O and small molecules on Ru, Rh and Ir, derived from measurements, the mean absolute error was 0.33 eV (29% of the mean size) in rev-vdW-DF2, 0.49 (43%) in r²SCAN+rVV10, 0.33 (29%) in optB88-vdW and 0.29 (25%) in RPBE. In rev-vdW-DF2, all of them were too strong. RPBE's error is mostly that of NH₃ and two alkanes, which it binds too weakly or not at all. In rev-vdW-DF2, 7 differences between them of over 0.2 eV (0.61 on average) were 25% off, and 100% had the right sign. So rev-vdW-DF2 missed our pass mark (0.2 eV and 25%, with differences under 50% off and 85% right in sign). Trends between faces are barely tested. No measured case had a halogen, a precursor or a large ligand, or was on Mo or a compound.", "That check is of clean faces. Among spectators only two values were checked, water's binding among O on Ru and CO's barrier to burning among O on Rh (with 0.44 of a layer, against the measured 0.5), and the mean absolute error was 0.18 eV (20% of the mean size) in rev-vdW-DF2, 0.33 (37%) in r²SCAN+rVV10, 0.18 (21%) in optB88-vdW and 0.27 (30%) in RPBE. These are too few for a pass.", "A lower arrangement may exist. A fragment that is no step's reactant has seldom had such a start.", "Of 161 random states and tops on covered faces, a search twice as long from another seed found one lower by over 0.1 eV for 29 (18%), by 1.12 eV at most, and only a higher one for 25. It found one for 1 of the 2 that had none.", "In 14 random cases with no spin in the narrower cells, VASP's r²SCAN+rVV10 gave the saddles' heights over their two ends within 0.008 eV of this program's on average (1.0% of their mean size), and 0.04 eV at worst."], "search": "The learned potential PET-MAD relaxed 56 starts, and then 32 changes to the lowest. The starts brought the free molecule down onto the layer or into a hole in it, or took its poses from the clean face, so a lower form may lie behind a barrier. Another learned potential relaxed the lowest again. DFT relaxed 6 of the proposed structures.", "reaction": "SiCl4(g) → SiCl4*", "its_energy_eV": {"covered": {"rev-vdW-DF2": -0.31, "r²SCAN+rVV10": -0.33, "optB88-vdW": -0.44, "RPBE": 0.18, "range": "0.62 eV, 197% of their mean size (0.13 eV without RPBE)", "signs": "differ, but only by RPBE's"}, "clean": {"rev-vdW-DF2": -0.43, "r²SCAN+rVV10": -0.47, "optB88-vdW": -0.54, "RPBE": 0.3}}, "rise_from_the_clean_face_eV": {"rev-vdW-DF2": 0.13, "r²SCAN+rVV10": 0.14, "optB88-vdW": 0.1, "RPBE": -0.12, "range": "0.26 eV, 212% of their mean size (0.04 eV without RPBE)", "signs": "differ, but only by RPBE's"}, "in_rev-vdW-DF2": {"bonded": "it lies clear of the slab", "bonded_on_the_clean_face": "no bond to the slab", "bonds_to_the_slab_Å": "none, and the nearest contact is 5.01 Å", "own_bonds_Å": {"Cl1–Si2": 2.04, "Si2–Cl3": 2.04, "Si2–Cl4": 2.04, "Si2–Cl5": 2.04}, "bader_charge_e": -0.01, "bader_charges_e": {"Cl1": -0.72, "Si2": 2.87, "Cl3": -0.72, "Cl4": -0.72, "Cl5": -0.72}, "work_function_eV": {"the_layer_alone": 3.42, "with_it": 3.44}, "wavenumbers_cm-1": "7 19 27 32 34 38 139 141 207 207 208 395 583 586 591", "to_the_nearest_spectators_Å": ["Cl4–H(l) 2.95", "Cl3–H(l) 3.05", "Cl3–H(l) 3.07"], "structure_Å": "Cl1 0.00 0.00 6.27; Si2 1.20 1.56 5.75; Cl3 0.10 2.93 4.71; Cl4 2.73 0.88 4.59; Cl5 1.96 2.43 7.42; H(l) 2.75 3.25 2.83; H(l) -1.12 1.19 2.53; H(l) -1.46 4.62 2.67"}, "run_times": ["a search for a fragment's layers with the learned potential PET-MAD (162 atoms): 3,865 s on 16 vCPUs (AMD EPYC).", "anneals by molecular dynamics, and relaxations with a learned potential, and not DFT (117 atoms): 123 s on one shared H100.", "relaxations with a learned potential, and not DFT, 2 runs (117 to 122 atoms): 2 to 5 s each on one shared H100.", "rev-vdW-DF2 relaxation of a slab in our DFT code, 11 runs (117 to 122 atoms): 153 to 1,140 s each on 16 vCPUs (AMD EPYC, Intel Xeon).", "rev-vdW-DF2 single point on a slab in our DFT code, with a search for lower electronic states, 4 runs (117 to 122 atoms): 146 to 792 s each on 16 vCPUs (AMD EPYC, Intel Xeon).", "a search for a fragment's poses with the learned potential PET-MAD (77 atoms): 465 s on 16 vCPUs (AMD EPYC).", "a search for a fragment's poses among spectators with the learned potential PET-MAD (122 atoms): 461 s on 16 vCPUs (AMD EPYC).", "r²SCAN+rVV10 single point on a slab in our DFT code, with a search for lower electronic states, 2 runs (117 to 122 atoms): 204 to 354 s each on 16 vCPUs (AMD EPYC, Intel Xeon).", "optB88-vdW single point on a slab in our DFT code, with a search for lower electronic states, 2 runs (117 to 122 atoms): 60 to 76 s each on 16 vCPUs (AMD EPYC).", "RPBE single point on a slab in our DFT code, with a search for lower electronic states, 2 runs (117 to 122 atoms): 55 to 129 s each on 16 vCPUs (AMD EPYC, Intel Xeon).", "rev-vdW-DF2 force constants of an adsorbate by finite differences in our DFT code (122 atoms): 631 s on 16 vCPUs (AMD EPYC)."]}